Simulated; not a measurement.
{"formula": "UPd2Si2", "space_group": "I4/mmm", "property": "plasma frequency and Fermi velocity", "method": {"name": "r²SCAN", "program": "The DFT code and BoltzTraP2 26.3.1", "known_error": "In our tests on 28 metals, its plasma frequencies missed the measured ones by 13% in the median and were mostly too high, most of all in the magnets Fe and FeSn, at 1.7 and 2.6 times the measured."}, "notes": ["BoltzTraP2 interpolated the bands from 853 irreducible k-points. The sums over the Fermi surface are at 300 K, without spin–orbit coupling, averaged over magnetic domains. The plasma frequency is Drude's, unscreened. All electrons are taken to have one mean free path λ, which isn't calculated. Correlations that make electrons heavier are left out.", "In reality an actinide's 5f bands are much changed by spin–orbit coupling and by correlation, which are left out, so these figures are only a rough guide wherever those bands reach the Fermi level.", "These are the figures of the magnetic order that is given, and can change much with that order.", "The remaining notes are on the crystal's structure and ground state.", "A partly filled 5f shell has several states in r²SCAN, and a calculation can end in one that is up to 0.1 eV per atom above the lowest, with another gap and another ranking of the magnetic orders. In our tests, r²SCAN's volumes for metals with moments on uranium ran from 4% too small to 7% too large.", "DFT can miss strong correlation in the 5f bands of uranium, so the real states at the Fermi level may be quite different.", "r²SCAN can give a metal moments that are too large, or that the real one lacks, and can choose the wrong order."], "caution": "The crystal's structure or ground state is in some doubt; see the notes after the results.", "values": {"plasma_frequency_eV": 2.93, "rms_fermi_velocity_1e5_m_per_s": 3.02, "resistivity_times_mean_free_path_1e-16_ohm_m2": 18.6, "lowest_plasma_frequency_eV": 2.88, "highest_plasma_frequency_eV": 3.04, "resistivity_times_mean_free_path_along_best_axis_1e-16_ohm_m2": 17.5, "resistivity_times_mean_free_path_along_worst_axis_1e-16_ohm_m2": 19.2}, "structure": {"cell": {"a": 4.096, "c": 10.255}, "sites": [["U", "2a", 0, 0, 0], ["Pd", "4d", 0, 0.5, 0.25], ["Si", "4e", 0, 0, 0.3862]], "relaxed_in": "r²SCAN", "starting_structure": "a calculated one from the Materials Project"}, "ground_state": {"method": "r²SCAN", "program": "dft", "energy_above_hull_meV_per_atom": 0, "magnetic_order": "antiferromagnetic"}, "notes_on_the_results": {"notes": ["The plasma frequency is 2.88 eV in the ab plane and 3.04 along c, with a root mean square of 2.93.", "The resistivity times λ is 19.2 × 10⁻¹⁶ Ω m² in the ab plane and 17.5 along c, with a harmonic mean of 18.6.", "The remaining notes are on the crystal's structure and ground state.", "The ground state's moments on uranium are the spins alone, without the orbital moments that spin–orbit coupling brings. The real moments on uranium, and their order, may be quite different, and in many such metals they vanish.", "In its magnetic order, a distortion strains the crystal by up to 0.7%, which is averaged out in the structure that is given."]}, "run_times": {"this_property": ["r²SCAN single point with band energies, 6 runs (10 atoms, 525 k-points, spin-polarised): from 56 s (bands at 134 k-points) to 75 s (bands at 320 k-points) on 16 vCPUs (AMD EPYC), summing to 6.5 min.", "BoltzTraP2, band interpolation and Boltzmann transport, 3 runs (10 atoms, 16 bands): from 6 s (134 irreducible k-points) to 9 s (853 irreducible k-points) on 4 vCPUs (Intel Xeon), summing to 22 s.", "Together these used 1.8 vCPU-hours."]}}